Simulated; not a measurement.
{"formula": "KTa(AsO4)2", "space_group": "C2/m", "property": "relaxed structure and formation energy", "method": {"name": "r²SCAN", "program": "dft", "known_error": "On oxides and halides in our tests, it missed measured formation enthalpies by 0.07 eV per atom and volumes by 1% on average. Its competing phases and elements may have used any of our builds. Put on one zero, their energies agreed within 0.13 meV per atom in nine of ten, but about one magnetic run in fifty ended in another state."}, "notes": ["A learned potential took the relaxation's first steps, and DFT finished it. No distortion of lower symmetry was looked for, except any that an order of spins or orbitals brings, so the crystal may be unstable against one.", "The values with spin–orbit coupling rest on a further run, with no atom moved. All the others leave it out.", "The hull is built from a list of measured and predicted phases of these elements, in the same method. Most of those were relaxed by a learned potential and then loosely by DFT, which in a few left the potential's cell as it was.", "In our tests the cohesive energies of 22 transition metals missed by 0.4 eV per atom on average, and a compound carries its elements' errors in proportion.", "A label such as O1 counts that element's sites, in the structure's order.", "The formation energy is relative to bcc K, bcc Ta, black As (not its usual form) and O₂ molecules.", "Our list of phases has no other structure of this formula, so none was compared.", "In a wide-gap oxide of Ti, V, Nb, Ta, Mo or W, the gap in r²SCAN is typically 0 to 15% below the measured edge of absorption, by our tests."], "structure": {"cell": {"a": 8.63, "b": 5.472, "c": 8.08, "beta": 93.88}, "sites": [["K", "2a", 0, 0, 0], ["Ta", "2c", 0, 0, 0.5], ["As", "4i", 0.3652, 0, 0.7134], ["O", "4i", 0.2227, 0, 0.5561], ["O", "4i", 0.3091, 0, 0.901], ["O", "8j", 0.0232, 0.2518, 0.3273]], "relaxed_in": "r²SCAN", "before_relaxation": {"source": "a calculated one, made by putting other elements into a structure from the Materials Project or the Crystallography Open Database and relaxing it with the learned potential PET-OMat", "space_group": "C2/m", "cell": {"a": 8.872, "b": 5.54, "c": 8.395, "beta": 91.85}, "sites": [["K", "2a", 0, 0, 0], ["Ta", "2c", 0, 0, 0.5], ["As", "4i", 0.3563, 0, 0.7091], ["O", "4i", 0.2151, 0, 0.5605], ["O", "4i", 0.3012, 0, 0.8954], ["O", "8j", 0.0324, 0.2507, 0.3335]]}}, "values": {"formation_energy_eV_per_atom": -1.993, "energy_above_hull_meV_per_atom": 2, "cohesive_energy_eV_per_atom": 5.1, "band_gap_eV": 3.45, "gap_is_direct": false, "least_direct_gap_eV": 3.49, "density_g_per_cm3": 4.34, "volume_Å3_per_atom": 15.86, "magnetic_order": "none", "formation_energy_with_spin_orbit_eV_per_atom": -1.991, "band_gap_with_spin_orbit_eV": 3.43, "least_direct_gap_with_spin_orbit_eV": 3.47, "dimensions_of_bonding": 3, "is_polar": false, "nearest_neighbours_Å": {"As–O": 1.62, "Ta–O": 1.94, "K–O": 2.84}, "neighbours": {"K": "10 O (2 at 2.84, 4 at 2.98 and 4 at 3.26 Å)", "Ta": "6 O (2 at 1.94 and 4 at 1.98 Å) [TaO₆ octahedron]", "As": "4 O (1 at 1.62 and 3 at 1.71 Å) [AsO₄ tetrahedron, angles 104 to 117°]", "O1": "1 As at 1.71 Å and 1 Ta at 1.94 Å (As–O–Ta 145°)", "O2": "1 As at 1.62 Å and 3 K (1 at 2.84 and 2 at 3.26 Å)", "O3": "1 As at 1.71 Å, 1 Ta at 1.98 Å (As–O–Ta 141°) and 1 K at 2.98 Å"}, "lowest_mixture_of_other_formulas": [{"formula": "TaO(AsO4)", "space_group": "Cmc2_1", "share_of_atoms": 0.583, "formation_energy_eV_per_atom": -2.227, "structure_is_from": "our own calculations"}, {"formula": "KAsO3", "space_group": "Pbcn", "share_of_atoms": 0.417, "formation_energy_eV_per_atom": -1.671, "structure_is_from": "the Materials Project"}], "energy_above_that_mixture_meV_per_atom": 2}, "notes_on_the_results": {"notes": ["Through its 6 O, Ta shares corners with 6 As. Through its 4 O, As shares corners with 3 Ta. That count leaves out K.", "The relaxed crystal is itself among the listed phases, one from OQMD.", "No moments survive from a start with parallel spins.", "The band gap is indirect, from the zone-boundary point k = (1, 0, 0) to the zone-boundary point k = (1, 0, −0.5). The least direct gap lies at the zone-boundary point k = (1, 0, 0). Here k is in the reciprocal axes of the conventional cell."]}, "run_times": {"relaxation_and_ground_state": ["The learned potential PET-MAD, first guess at the structure, which DFT may not use (12 atoms): 16 s on 4 vCPUs (AMD EPYC).", "r²SCAN single point, 3 runs (12 atoms): from 6 s (36 k-points) to 19 s (243 k-points) on 4 vCPUs (Intel Xeon), summing to 38 s.", "r²SCAN relaxation (12 atoms, 48 k-points, 5 steps): 16 s on 4 vCPUs (Intel Xeon).", "r²SCAN single point with band energies (12 atoms, 48 k-points, bands at 104 k-points): 6 s on 16 vCPUs (Intel Xeon).", "r²SCAN single point with band energies (12 atoms, 48 k-points, bands at 20 k-points): 10 s on 4 vCPUs (Intel Xeon).", "r²SCAN+SOC single point with band energies (12 atoms, 36 k-points, bands at 12 k-points): 8 s on 16 vCPUs (Intel Xeon).", "Together these used 9.1 vCPU-minutes."]}}